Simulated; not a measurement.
{"formula": "InIrBr6", "space_group": "C2", "property": "spin–orbit splittings at the band edges", "method": {"name": "r²SCAN with spin–orbit coupling", "program": "dft", "known_error": "In our tests on 11 semiconductors with no atom heavier than tellurium, r²SCAN's split-off energies were typically 5% under the measured ones (in Carrier and Wei, arXiv:cond-mat/0403409), while its gaps are usually too narrow, and its spin splittings have had only one test against measurement (Sakano et al., arXiv:1205.3005)."}, "notes": ["The bands, and so the gap, were made self-consistent with spin–orbit coupling, with no atom moved.", "Coordinates of k are in the reciprocal axes of the conventional cell.", "The remaining notes are on the crystal's structure and ground state.", "In our tests on compounds of Rh, Ir, Pd, Pt or Au with oxygen or a halogen, the gap in r²SCAN+rVV10 was typically 30 to 50% narrower than HSE06's, which may itself be too wide."], "structure": {"cell": {"a": 6.59, "b": 11.373, "c": 6.475, "beta": 109.12}, "sites": [["In", "2a", 0, 0, 0], ["Ir", "2a", 0, 0.6664, 0], ["Br", "4c", 0.226, 0.8213, 0.2401], ["Br", "4c", 0.2324, 0.6651, 0.7648], ["Br", "4c", 0.2323, 0.5132, 0.2381]], "relaxed_in": "r²SCAN+rVV10", "starting_structure": "a calculated one from the Open Quantum Materials Database"}, "values": {"r²SCAN_gap_without_the_coupling_eV": 2.14, "r²SCAN_gap_with_the_coupling_eV": 2.08, "valence_top_at": "near k = (0.5, 0, −0.54)", "conduction_bottom_at": "near k = (0.09, 0.94, 0.42)", "valence_spin_splitting_meV": 36, "conduction_spin_splitting_meV": 8, "conduction_spin_splitting_coefficient_α_eV_Å": 0.05}, "ground_state": {"method": "r²SCAN+rVV10", "program": "dft", "energy_above_hull_meV_per_atom": 0, "magnetic_order": "none"}, "notes_on_the_results": {"notes": ["Without the coupling, neither edge is a threefold level that lies clear of the other bands, so no split-off energy is given.", "Spins at the valence edge: the band's two branches lie 36 meV apart, with their spins roughly along [1 0 1]. The edge is a valley away from the k-points at which time reversal makes them meet, so it has no linear coefficient. Of such points the band comes nearest to the edge at the zone-boundary point k = (0.5, 0.5, −0.5), 21 meV lower, near which its branches part by 2αk, with α of 0.22 eV Å roughly along [1 0 0], 0.10 roughly along [1 2 3], and 0.05 at right angles to both.", "Spins at the conduction edge: the band's two branches lie 7.6 meV apart. The edge lies 0.108 Å⁻¹ from the zone-boundary point k = (0, 1, 0.5), where time reversal makes them meet, and 1.7 meV lower than the band there. Near that point they part by 2αk, with a linear coefficient α of 0.05 eV Å along [0 1 0], under 0.05 roughly along [3 0 −2], and next to nothing at right angles to both. The spins point towards the point or away from it, in a radial pattern. Their component along any one axis makes up at most 69% of their squared length, with each direction of k weighted by its splitting squared. Rashba's pattern makes up 3% of the spins' squared length, with the same weights."]}, "run_times": {"this_property": ["r²SCAN single point, 2 runs (8 atoms): 8 s (36 k-points) and 18 s (192 k-points) on 4 vCPUs (AMD EPYC).", "r²SCAN single point with band energies (8 atoms, 36 k-points, bands at 120 k-points): 9 s on 16 vCPUs (AMD EPYC).", "r²SCAN single point with band energies, 2 runs (8 atoms, 36 k-points): 12 s (bands at 17 k-points) and 20 s (bands at 69 k-points) on 4 vCPUs.", "r²SCAN+SOC single point with band energies (8 atoms, 36 k-points, with a search for the band edges over many further k-points): 25 s on 16 vCPUs (AMD EPYC).", "Together these used 13 vCPU-minutes."]}}